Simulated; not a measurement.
{"material": "amorphous Hf₀.₇Ta₀.₃O₂.₁₅ on monolayer MoS₂", "family": "amorphous insulators on monolayer channels", "design": {"channel": "MoS2", "host": "Hf", "guest": "Ta", "share": 0.3, "nitrogen": 0}, "what": "one periodic stack of amorphous Hf₀.₇Ta₀.₃O₂.₁₅ and monolayer MoS₂, with two interfaces", "formula": "Hf24Mo12Ta10H8O77S24", "method": "A stack is periodic, with one perfect trigonal prismatic sheet of 12 formula units between the two faces of a film of the insulator. The film was melted and quenched alone by the learned potential PET-MAD, with every mass set to 25 u, and four hydrogens on each face, which extra anions balance (two H₂O in an oxide). Restraints kept it within 21 Å, the anions apart, and each hydrogen on an anion near its face. That potential, with D3's dispersion, laid the sheet on the film and set the stack's height. Then r²SCAN+rVV10 relaxed its atoms for up to about eight steps at Γ, and r²SCAN at one other k-point lined up the sheet and the film's middle by the potentials at their atoms. The insulator's edges are medians over 6 cells of the glass alone, which PET-MAD quenched and r²SCAN relaxed. They are from PBE0 with 1/ε∞ of exact exchange, in one snapshot of PET-MAD's zero-point and 300 K vibrations. The sheet is cut from the 2H crystal, as r²SCAN+rVV10 relaxes that. Its edges are the free sheet's in HSE06, each moved as spin–orbit coupling moves r²SCAN's. The code is our DFT code, but for the crystal, the spin–orbit shifts and the glass's ε∞, which are VASP's.", "check_against_measurements": {"summary": "This method failed its check, against 20 barriers for holes by photoemission on MoS₂ and WS₂ of one or more layers. A change of insulator was 1.31 eV off (root mean square), where 0.5 was allowed and predicting no change gives 1.28. The values were 1.0 eV off, and the worst, one each of TiO₂ and ZnO, 2.5 eV. Three changes of channel on silica were 0.95 eV off, against 0.57. Six conduction edges by internal photoemission were from 0.4 eV too low to 1.4 eV too high. These figures are from before hydrogen was tethered to the anions in the melt. The channel's gap, which the barrier for electrons subtracts, is unchecked, as are the density, the permittivity and the bonds.", "properties": {}}, "caveats": ["The barriers rest on the dipoles of the film's faces, which the potential and the assumed amount of hydrogen set, and the standard errors leave that out. The potential feels no long-range field, and nothing keeps a film unpolarised. So a stack's barriers are for the film's middle, between faces whose own can differ by 2 eV. An insulator that is grown on a sheet may meet it quite differently, and its screening of the sheet's gap isn't included.", "A stack has a gap if r²SCAN gives it over 0.3 eV at its one k-point. The others are averaged in, and the mean is unsound if they are the majority.", "By our own rule, a cell is partly crystallised if its cations' strongest Bragg peak is over half a perfect crystal's. Glassy ones have 0.15 to 0.4 of it, and some lie between.", "The hybrid's gaps of these glasses can miss those of real films by about 2 eV either way. Silica's is 9.9 eV against a measured 8.9 (Afanas'ev and Stesmans, 2000).", "The quick quench leaves defects in some films, such as molecules of water, or silicon with under four anions."], "against_photoemission": "This very pair wasn't compared. In the check's HfO₂ on multilayer MoS₂, the barrier for holes is 0.19 eV above the median of 2 series of measurements (whose values span 0.2 eV). This design may miss by another amount.", "this_stack": {"electron_barrier_ev": 1.467, "hole_barrier_ev": 2.195, "r2scan_gap_at_one_k_point_ev": 2.144}, "mean_of_all_stacks": {"electron_barrier_ev": 1.835, "hole_barrier_ev": 1.841, "percent_with_a_gap": 100.0}, "partly_crystallised": false, "strongest_bragg_peak_of_the_cations": 0.217, "closest_pair_across_without_hydrogen": {"atoms": "S–O", "angstrom": 2.97}, "hydrogens_on_no_anion": 0, "oxygens_with_two_or_more_hydrogens": 0, "quench_ps": 14.1, "structure_from_learned_potential": {"lattice_angstrom": [[11.0, 0.0, 0.0], [-5.5, 9.526, 0.0], [0.0, 0.0, 25.925]], "sites_fractional": [["Mo", 0.1737, 0.6693, 0.0596], ["S", 0.8403, 0.3352, 0.9995], ["S", 0.8399, 0.3356, 0.1195], ["Mo", 0.3404, 0.0028, 0.0596], ["S", 0.0073, 0.6702, 0.9998], ["S", 0.0067, 0.6688, 0.1196], ["Mo", 0.1739, 0.1698, 0.0597], ["S", 0.8422, 0.8385, 0.0006], ["S", 0.8406, 0.8369, 0.1197], ["Mo", 0.3403, 0.5028, 0.0595], ["S", 0.0069, 0.1693, 0.9999], ["S", 0.0077, 0.1708, 0.1199], ["Mo", 0.5066, 0.8356, 0.0596], ["S", 0.1735, 0.5029, 0.9997], ["S", 0.1737, 0.503, 0.1195], ["Mo", 0.5057, 0.3349, 0.059], ["S", 0.1738, 0.0031, 0.9998], ["S", 0.1747, 0.0039, 0.1198], ["Mo", 0.6734, 0.6694, 0.0594], ["S", 0.3395, 0.3361, 0.9995], ["S", 0.3407, 0.3367, 0.1193], ["Mo", 0.8406, 0.0038, 0.0602], ["S", 0.507, 0.6697, 0.9995], ["S", 0.5067, 0.6694, 0.1195], ["Mo", 0.6734, 0.1691, 0.0595], ["S", 0.3402, 0.8359, 0.9997], ["S", 0.3401, 0.8362, 0.1195], ["Mo", 0.8403, 0.5018, 0.0593], ["S", 0.5066, 0.1686, 0.9994], ["S", 0.507, 0.1698, 0.1193], ["Mo", 0.0079, 0.8368, 0.06], ["S", 0.6735, 0.5023, 0.9995], ["S", 0.6723, 0.5003, 0.1185], ["Mo", 0.0069, 0.336, 0.0596], ["S", 0.6738, 0.0023, 0.9998], ["S", 0.6727, 0.0029, 0.1197], ["O", 0.3946, 0.5564, 0.754], ["Hf", 0.0711, 0.0314, 0.564], ["Ta", 0.0061, 0.2594, 0.3753], ["O", 0.2203, 0.0914, 0.3951], ["O", 0.6821, 0.9342, 0.3982], ["O", 0.7014, 0.7128, 0.4171], ["O", 0.8674, 0.624, 0.8312], ["Ta", 0.0323, 0.4667, 0.7434], ["Hf", 0.1255, 0.0106, 0.7857], ["O", 0.7558, 0.3182, 0.6288], ["O", 0.1899, 0.9879, 0.6111], ["O", 0.354, 0.7078, 0.4015], ["O", 0.2823, 0.8351, 0.5308], ["O", 0.0481, 0.6746, 0.6083], ["O", 0.4475, 0.3044, 0.4314], ["O", 0.3198, 0.3936, 0.4968], ["O", 0.6008, 0.5336, 0.5088], ["O", 0.6747, 0.6455, 0.7873], ["O", 0.4616, 0.1554, 0.66], ["Hf", 0.2639, 0.1573, 0.6676], ["O", 0.8033, 0.9853, 0.6596], ["Hf", 0.2618, 0.3518, 0.7634], ["O", 0.9353, 0.8284, 0.7709], ["O", 0.8521, 0.438, 0.7526], ["O", 0.802, 0.6176, 0.333], ["O", 0.0516, 0.6843, 0.7246], ["Hf", 0.7504, 0.7893, 0.6403], ["Ta", 0.8899, 0.5049, 0.5767], ["O", 0.2753, 0.9053, 0.6945], ["Hf", 0.8028, 0.4271, 0.3321], ["O", 0.9698, 0.9262, 0.2621], ["Hf", 0.5657, 0.7498, 0.7743], ["O", 0.5573, 0.6566, 0.6113], ["O", 0.7666, 0.5082, 0.4273], ["O", 0.0049, 0.9591, 0.8535], ["O", 0.4595, 0.5479, 0.409], ["O", 0.6161, 0.7502, 0.3054], ["O", 0.3824, 0.9459, 0.3466], ["Hf", 0.888, 0.1909, 0.5131], ["O", 0.9418, 0.8486, 0.4601], ["O", 0.8571, 0.7162, 0.6785], ["O", 0.627, 0.0683, 0.7061], ["Hf", 0.55, 0.7456, 0.3745], ["O", 0.1817, 0.3701, 0.4094], ["Hf", 0.4235, 0.1325, 0.3727], ["O", 0.3696, 0.7718, 0.6261], ["O", 0.4255, 0.8038, 0.7196], ["Hf", 0.2554, 0.7839, 0.7644], ["Ta", 0.7718, 0.1346, 0.6512], ["O", 0.9031, 0.8882, 0.3617], ["O", 0.9007, 0.1909, 0.5906], ["O", 0.6075, 0.7436, 0.7001], ["Ta", 0.8265, 0.9207, 0.4364], ["Hf", 0.2374, 0.6531, 0.5672], ["O", 0.1401, 0.5931, 0.7958], ["O", 0.0758, 0.334, 0.7721], ["O", 0.0864, 0.8242, 0.338], ["O", 0.9302, 0.6074, 0.5163], ["O", 0.1332, 0.5491, 0.4861], ["O", 0.1334, 0.1862, 0.6142], ["O", 0.1446, 0.793, 0.431], ["O", 0.1736, 0.5322, 0.6877], ["Hf", 0.0972, 0.3459, 0.6344], ["O", 0.7224, 0.8867, 0.8198], ["Ta", 0.5884, 0.4951, 0.4406], ["O", 0.7373, 0.711, 0.8997], ["O", 0.781, 0.9887, 0.4971], ["O", 0.2521, 0.343, 0.6856], ["Hf", 0.3013, 0.5516, 0.4556], ["O", 0.4226, 0.7965, 0.8143], ["O", 0.093, 0.9977, 0.702], ["O", 0.8167, 0.4379, 0.2582], ["O", 0.6407, 0.4546, 0.704], ["O", 0.9379, 0.2867, 0.686], ["O", 0.7431, 0.6385, 0.2252], ["O", 0.197, 0.2098, 0.8262], ["O", 0.3924, 0.6474, 0.5223], ["O", 0.3107, 0.1326, 0.3029], ["O", 0.5949, 0.0309, 0.6105], ["Hf", 0.7947, 0.7595, 0.2862], ["O", 0.6096, 0.2822, 0.3495], ["Hf", 0.9361, 0.4825, 0.4598], ["Hf", 0.2233, 0.7566, 0.3563], ["O", 0.0523, 0.464, 0.5845], ["Ta", 0.6077, 0.3581, 0.6444], ["O", 0.9019, 0.8657, 0.5864], ["O", 0.985, 0.1065, 0.4208], ["O", 0.9009, 0.313, 0.3368], ["O", 0.445, 0.3505, 0.6094], ["O", 0.2909, 0.5059, 0.605], ["O", 0.9115, 0.2898, 0.4412], ["O", 0.2338, 0.9222, 0.8032], ["O", 0.2132, 0.063, 0.5036], ["Ta", 0.2636, 0.9314, 0.477], ["Hf", 0.2124, 0.2151, 0.4526], ["Hf", 0.9336, 0.7313, 0.3954], ["O", 0.2192, 0.64, 0.2996], ["O", 0.0656, 0.1816, 0.5127], ["Ta", 0.8312, 0.8034, 0.837], ["Ta", 0.4629, 0.9656, 0.6661], ["O", 0.8305, 0.3475, 0.524], ["O", 0.4287, 0.042, 0.4444], ["Hf", 0.447, 0.4999, 0.5608], ["Hf", 0.0938, 0.0155, 0.321], ["Hf", 0.8224, 0.6088, 0.7494], ["O", 0.9904, 0.566, 0.3843], ["O", 0.0585, 0.18, 0.3237], ["O", 0.2997, 0.1923, 0.7459], ["O", 0.73, 0.5177, 0.5991], ["Hf", 0.3985, 0.6303, 0.6725], ["Hf", 0.0712, 0.8181, 0.6635], ["H", 0.7923, 0.4977, 0.2384], ["H", 0.7577, 0.6708, 0.1902], ["H", 0.1712, 0.5894, 0.2693], ["H", 0.3537, 0.1371, 0.2702], ["H", 0.1307, 0.1998, 0.8525], ["H", 0.7326, 0.6258, 0.9112], ["H", 0.9583, 0.6364, 0.8396], ["H", 0.4266, 0.8133, 0.8508]]}, "structure_after_r2scan": {"lattice_angstrom": [[11.0, 0.0, 0.0], [-5.5, 9.526, 0.0], [0.0, 0.0, 25.925]], "sites_fractional": [["Mo", 0.2136, 0.6595, 0.0594], ["S", 0.8805, 0.3257, 0.9989], ["S", 0.8801, 0.3263, 0.1195], ["Mo", 0.3803, 0.9929, 0.0594], ["S", 0.0476, 0.6603, 0.9991], ["S", 0.0465, 0.6586, 0.1197], ["Mo", 0.2135, 0.1594, 0.0595], ["S", 0.8821, 0.8275, 0.9998], ["S", 0.8807, 0.8266, 0.1197], ["Mo", 0.3803, 0.4929, 0.0596], ["S", 0.0468, 0.1593, 0.9992], ["S", 0.0471, 0.1599, 0.1198], ["Mo", 0.547, 0.8261, 0.0594], ["S", 0.2138, 0.4929, 0.9992], ["S", 0.2134, 0.4928, 0.1197], ["Mo", 0.5465, 0.3257, 0.0589], ["S", 0.2134, 0.9927, 0.9992], ["S", 0.2143, 0.9932, 0.1199], ["Mo", 0.7137, 0.6598, 0.0592], ["S", 0.3795, 0.3261, 0.9991], ["S", 0.3807, 0.326, 0.1196], ["Mo", 0.8804, 0.9933, 0.0596], ["S", 0.5463, 0.6592, 0.9993], ["S", 0.547, 0.6597, 0.1197], ["Mo", 0.7136, 0.1595, 0.0592], ["S", 0.3803, 0.8261, 0.9992], ["S", 0.3803, 0.8262, 0.1196], ["Mo", 0.8807, 0.4927, 0.0589], ["S", 0.5467, 0.1589, 0.9989], ["S", 0.547, 0.1598, 0.1194], ["Mo", 0.0476, 0.8263, 0.0598], ["S", 0.7137, 0.4932, 0.9987], ["S", 0.7136, 0.4914, 0.1187], ["Mo", 0.0469, 0.3261, 0.0594], ["S", 0.7139, 0.9925, 0.9991], ["S", 0.7134, 0.9931, 0.1197], ["O", 0.3779, 0.5668, 0.7534], ["Hf", 0.0618, 0.0437, 0.5658], ["Ta", 0.9907, 0.2514, 0.3768], ["O", 0.206, 0.0714, 0.4014], ["O", 0.6977, 0.9421, 0.4045], ["O", 0.7051, 0.714, 0.424], ["O", 0.8496, 0.6321, 0.8311], ["Ta", 0.0166, 0.475, 0.7427], ["Hf", 0.1073, 0.0191, 0.7851], ["O", 0.7418, 0.3241, 0.6284], ["O", 0.1836, 0.0027, 0.6109], ["O", 0.3575, 0.7141, 0.3997], ["O", 0.2324, 0.8286, 0.5264], ["O", 0.027, 0.676, 0.608], ["O", 0.432, 0.3009, 0.4318], ["O", 0.3145, 0.4033, 0.4945], ["O", 0.5896, 0.5304, 0.5113], ["O", 0.6574, 0.6556, 0.7867], ["O", 0.4483, 0.1635, 0.6595], ["Hf", 0.2519, 0.1668, 0.6685], ["O", 0.7895, 0.9925, 0.66], ["Hf", 0.2488, 0.3615, 0.7637], ["O", 0.9179, 0.8368, 0.7712], ["O", 0.8363, 0.4452, 0.7522], ["O", 0.795, 0.6112, 0.3324], ["O", 0.0324, 0.6937, 0.7223], ["Hf", 0.7335, 0.7957, 0.6408], ["Ta", 0.8742, 0.5071, 0.5763], ["O", 0.2561, 0.9118, 0.6913], ["Hf", 0.7902, 0.4159, 0.3312], ["O", 0.9622, 0.921, 0.2634], ["Hf", 0.5481, 0.7594, 0.7731], ["O", 0.5453, 0.6679, 0.6083], ["O", 0.7522, 0.5015, 0.4288], ["O", 0.9867, 0.9702, 0.8529], ["O", 0.4595, 0.5545, 0.4102], ["O", 0.6154, 0.7542, 0.3102], ["O", 0.3862, 0.9528, 0.3443], ["Hf", 0.8751, 0.1862, 0.515], ["O", 0.974, 0.8575, 0.4591], ["O", 0.8349, 0.7217, 0.6805], ["O", 0.6081, 0.0715, 0.7053], ["Hf", 0.5575, 0.7551, 0.3794], ["O", 0.1689, 0.3726, 0.4072], ["Hf", 0.4148, 0.1288, 0.3768], ["O", 0.3516, 0.7795, 0.623], ["O", 0.4069, 0.8115, 0.7169], ["Hf", 0.2351, 0.7923, 0.7614], ["Ta", 0.7552, 0.1403, 0.6521], ["O", 0.8998, 0.8805, 0.3636], ["O", 0.888, 0.1945, 0.5917], ["O", 0.5895, 0.7513, 0.6985], ["Ta", 0.8361, 0.9157, 0.441], ["Hf", 0.2193, 0.6602, 0.5641], ["O", 0.1211, 0.6035, 0.7946], ["O", 0.0638, 0.3455, 0.7717], ["O", 0.0824, 0.8174, 0.3349], ["O", 0.9158, 0.6024, 0.5141], ["O", 0.1175, 0.5413, 0.4832], ["O", 0.1229, 0.1972, 0.6151], ["O", 0.1357, 0.7711, 0.424], ["O", 0.1571, 0.5416, 0.6863], ["Hf", 0.0827, 0.3539, 0.6344], ["O", 0.7016, 0.8935, 0.8201], ["Ta", 0.5773, 0.4914, 0.4432], ["O", 0.7293, 0.7214, 0.9007], ["O", 0.7995, 0.9766, 0.5048], ["O", 0.2373, 0.3529, 0.6863], ["Hf", 0.2903, 0.5552, 0.4537], ["O", 0.4036, 0.8061, 0.8117], ["O", 0.0772, 0.0064, 0.7016], ["O", 0.7887, 0.4237, 0.257], ["O", 0.6246, 0.46, 0.7041], ["O", 0.9221, 0.2938, 0.686], ["O", 0.7298, 0.6368, 0.2256], ["O", 0.1798, 0.2178, 0.8258], ["O", 0.3765, 0.6545, 0.5206], ["O", 0.3033, 0.1398, 0.3092], ["O", 0.5816, 0.0386, 0.6096], ["Hf", 0.7873, 0.7548, 0.287], ["O", 0.6011, 0.2769, 0.354], ["Hf", 0.9181, 0.4703, 0.4598], ["Hf", 0.2315, 0.764, 0.3526], ["O", 0.0392, 0.4701, 0.5833], ["Ta", 0.5941, 0.3669, 0.644], ["O", 0.909, 0.8712, 0.5959], ["O", 0.9867, 0.1041, 0.424], ["O", 0.887, 0.2997, 0.3348], ["O", 0.4315, 0.361, 0.6099], ["O", 0.2765, 0.5126, 0.6044], ["O", 0.8913, 0.2744, 0.4411], ["O", 0.2141, 0.9287, 0.8011], ["O", 0.2014, 0.0768, 0.5061], ["Ta", 0.2165, 0.9247, 0.4711], ["Hf", 0.2048, 0.219, 0.4539], ["Hf", 0.9333, 0.7207, 0.3931], ["O", 0.2217, 0.6483, 0.2953], ["O", 0.0618, 0.205, 0.5148], ["Ta", 0.8141, 0.8136, 0.8367], ["Ta", 0.4441, 0.9725, 0.664], ["O", 0.8175, 0.3432, 0.5241], ["O", 0.3959, 0.025, 0.447], ["Hf", 0.432, 0.5075, 0.5607], ["Hf", 0.0844, 0.0084, 0.3223], ["Hf", 0.8057, 0.6155, 0.75], ["O", 0.9674, 0.5442, 0.3825], ["O", 0.0477, 0.1705, 0.327], ["O", 0.2858, 0.2006, 0.7461], ["O", 0.7179, 0.5257, 0.5993], ["Hf", 0.3804, 0.6384, 0.6711], ["Hf", 0.047, 0.8276, 0.6601], ["H", 0.7666, 0.4861, 0.2377], ["H", 0.7602, 0.6659, 0.1907], ["H", 0.1822, 0.5879, 0.2662], ["H", 0.3526, 0.1612, 0.2769], ["H", 0.1138, 0.2062, 0.8525], ["H", 0.721, 0.6333, 0.9105], ["H", 0.9388, 0.6415, 0.8406], ["H", 0.4082, 0.827, 0.8478]]}, "definitions": "The barrier for holes is the channel's valence edge less the insulator's, and that for electrons is the insulator's conduction edge less the channel's. By our own rule, the glass's valence edge passes over one filled level for every 20 anions, which in oxides usually puts it 0.2 to 0.7 eV under the highest, and with nitrogen can put it further. Its conduction edge passes over up to as many empty levels that are spread over fewer than ten atoms.", "run_times": ["r²SCAN and HSE06 on the channel in our DFT code, 2 runs (3 to 12 atoms): 8 to 30 s each on 16 vCPUs (AMD EPYC, Intel Xeon).", "melt, quench and vibrations of the glass with PET-MAD, 6 runs (104 atoms): 1,465 to 3,469 s each on 4 vCPUs (AMD EPYC, Intel Xeon).", "r²SCAN relaxation of the glass in our DFT code, 6 runs (104 atoms): 164 to 480 s each on 16 vCPUs (AMD EPYC).", "levels of the glass in our DFT code, once with HSE06 and twice with dielectric-dependent PBE0, 6 runs (104 atoms): 425 to 805 s each on 16 vCPUs (AMD EPYC, Intel Xeon).", "melt and quench of the film with PET-MAD, 16 runs (119 atoms): 692 to 2,290 s each on 4 vCPUs (AMD EPYC, Intel Xeon).", "relaxation of the sheet on the film with PET-MAD and D3, 16 runs (155 atoms): 461 to 688 s each on 4 vCPUs (AMD EPYC).", "r²SCAN+rVV10 relaxation of the stack in our DFT code, 16 runs (155 atoms): 71 to 231 s each on 16 vCPUs (AMD EPYC, Intel Xeon)."]}